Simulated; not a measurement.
{"formula": "BaCuScTe2S", "space_group": "Cmcm", "property": "band gap under pressure", "method": {"name": "r²SCAN+rVV10, from cells of slightly less and more volume with the shape and atoms relaxed, at 0 K", "program": "dft", "known_error": "In our tests of r²SCAN on nine mostly stiff crystals without moments, the gap's dE/d ln V was on average 1.0 eV from the measured one and its dE/dP 7 meV per GPa, though a soft crystal's error per GPa can be many times that."}, "notes": ["The slopes leave out spin–orbit coupling, which can change them.", "The remaining notes are on the crystal's structure and ground state.", "r²SCAN+rVV10 puts Cu's and Ag's filled d levels too high, so such a compound's gap is typically 0.6 to 1.1 eV too narrow, and can close.", "With spin–orbit coupling a gap in r²SCAN+rVV10 is usually too narrow, so it needn't be nearer the real one than the gap without."], "caution": "Some of these results are doubtful; see the notes after them.", "values": {"gap_slope_with_pressure_meV_per_GPa": -47.1, "gap_slope_with_log_volume_eV": 2.52, "least_direct_gap_slope_with_log_volume_eV": null, "hydrostatic_bulk_modulus_GPa": 53.5}, "structure": {"cell": {"a": 4.144, "b": 14.528, "c": 10.348}, "sites": [["Ba", "4c", 0, 0.2747, 0.25], ["Cu", "4c", 0, 0.5209, 0.25], ["Sc", "4a", 0, 0, 0], ["Te", "8f", 0, 0.3647, 0.5562], ["S", "4c", 0, 0.9433, 0.25]], "relaxed_in": "r²SCAN+rVV10", "starting_structure": "a calculated one from the Open Quantum Materials Database"}, "ground_state": {"method": "r²SCAN+rVV10", "program": "dft", "energy_above_hull_meV_per_atom": 24, "band_gap_eV": 0.51, "band_gap_with_spin_orbit_eV": 0.41, "magnetic_order": "none"}, "notes_on_the_results": {"notes": ["With 2% less and more volume (steps of 0.02 in ln V), and the shape and atoms relaxed, the pressure changes by +1.12 and −1.02 GPa, which is a bulk modulus of 53.5 GPa. Each 1% of volume changes a by 0.33%, b by 0.41% and c by 0.26%.", "The r²SCAN+rVV10 gap changes by −51 meV when squeezed and by +49 meV when stretched, so dE/d ln V is 2.52 eV and dE/dP is −47.1 meV per GPa.", "The least direct gap changes by −26 meV when squeezed and by +17 meV when stretched. Those make no single slope. The squeezed side alone gives a dE/d ln V of 1.32 eV and the stretched side 0.84, and neither counts as a result."]}, "run_times": {"this_property": ["r²SCAN+rVV10 relaxation in a fixed cell, 6 runs (12 atoms, 144 k-points): from 11 s (1 step) to 23 s (5 steps) on 16 vCPUs (AMD EPYC), summing to 98 s.", "r²SCAN+rVV10 single point with band energies, 3 runs (12 atoms, 96 k-points, bands at 54 k-points): 9 to 11 s each on 16 vCPUs (AMD EPYC), summing to 29 s.", "Together these used 34 vCPU-minutes."]}}